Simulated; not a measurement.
{"formula": "CaLaRh5As2", "space_group": "P4/mmm", "property": "optical response and colour of a metal", "method": {"name": "r²SCAN", "program": "dft", "known_error": "In our tests on 21 metals, its reflectance near 633 nm missed the measured one by 4 percentage points in the median, but by 19 to 28 in copper, TiN and AuAl₂, and in an earlier test by 38 in VN."}, "notes": ["The spectrum is that of independent particles, without local fields or spin–orbit coupling. The free electrons' damping isn't calculated, but taken as 0.1 eV. The transitions between bands are smeared by 0.1 eV, and their lifetimes, which would smooth peaks and dips, are left out.", "A reflectance is a flat surface's at normal incidence, and the colour is that of its mirror reflection in daylight. They and ε are means over polarisations. The film is free-standing and has that mean ε, and the sunlight is AM1.5G. The sphere is far smaller than the wavelength, and a value for a range is a mean over photon energy.", "r²SCAN misplaces the f levels of La, so the transitions from or to them are unreliable.", "The lowest plasmon is taken as the first energy at which ε₁ rises through zero with an ε₂ under 2, or under 5 if that zero is sharp. The strongest peak of energy loss can lie far higher. Over 8 eV ε₁ often grazes zero, so the plasmon can be many eV wide, and another zero could have counted. Its energy hasn't been tested against measurement."], "structure": {"cell": {"a": 4.2, "c": 9.089}, "sites": [["Ca", "1a", 0, 0, 0], ["La", "1b", 0, 0, 0.5], ["Rh", "1d", 0.5, 0.5, 0.5], ["Rh", "4i", 0, 0.5, 0.2651], ["As", "2h", 0.5, 0.5, 0.1461]], "relaxed_in": "r²SCAN", "starting_structure": "a calculated one from the Alexandria database"}, "values": {"unscreened_plasma_energy_of_free_electrons_eV": 3.8, "least_unscreened_plasma_energy_over_polarisations_eV": 3.5, "polarisation_of_plasmon_and_onset": "across c", "lowest_plasmon_eV": 12.1, "interband_onset_eV": null, "reflectance_percent": {"450 nm": 47, "550 nm": 56, "633 nm": 61, "650 nm": 61}, "permittivity_at_633_nm": {"ε1": -7.5, "ε2": 19}, "interband_ε2": {"0.5 eV": 28, "0.75 eV": 34, "1 eV": 52, "1.25 eV": 39, "1.5 eV": 36, "2 eV": 18, "3 eV": 9.3, "5 eV": 6.5}, "plasmonic_quality_−ε1/ε2_at_633_nm": 0.39, "colour_CIELAB": {"L*": 80, "a*": 0, "b*": 9, "C*": 9}, "sunlight_absorbed_by_an_opaque_piece_percent": 40, "daylight_through_a_10_nm_film_percent": 28, "width_of_hyperbolic_range_eV": 0.0, "absorption_of_a_small_sphere_in_water_um2_per_um3": {"400 to 700 nm": 20, "700 to 1350 nm": 4.1}, "mean_interband_ε2_from_800_to_2500_nm": 39}, "ground_state": {"method": "r²SCAN", "program": "dft", "energy_above_hull_meV_per_atom": 58, "magnetic_order": "none"}, "notes_on_the_results": {"notes": ["The free electrons' plasma energy is 3.80 eV (3.9 across c and 3.5 along c). The plasmon is given for light polarised across c, where the crystal conducts best. That polarisation's ε₁ first rises through zero at 0.58 eV, but with an ε₂ of 34 that is too damped to count as a plasmon. The lowest zero that is sharp, or has little loss, is the plasmon at 12.10 eV.", "Up to 8 eV, the mean ε₂ of the transitions between bands has local peaks of 55 at 1.0 eV, 10 at 4.2 eV and 10 at 5.6 eV. For light polarised across c, the ε₂ of the transitions between bands is already over 1 at 0.3 eV, the lowest energy that is looked at, so no onset is given. A clear window, in which it stays under 1 just above the plasmon, is looked for only where the plasmon lies under 5 eV.", "At 633 nm, by axis, ε is −9.8 + 22i across c and −2.9 + 13i along c. Depending on the polarisation, it reflects 65% across c and 52% along c, a contrast of 13 points.", "Between 0.5 and 5 eV, a small sphere of it in water absorbs with its most prominent peak at 4.84 eV, where its cross-section for each volume is 51 μm² per μm³ and ε is −0.11 + 6.7i for the polarisation that absorbs most. The sphere's plasmon needs ε₁ near −3.5 and a small ε₂.", "From 2.41 eV to 3.23 eV, ε₁ is negative for one polarisation and positive for another, and that is the widest of several such stretches. But to count as hyperbolic it has to be larger in size than ε₂ in both, and no such range is 0.05 eV wide. Within that stretch it comes nearest at 2.68 eV, where ε is −3.6 + 9.7i across c and 3.8 + 11i along c."]}, "run_times": {"this_property": ["r²SCAN single point with independent-particle optics (9 atoms, 384 k-points, 192-point k-mesh for the optics, 159 bands, k·p interpolation between the k-points): 93 s on 4 vCPUs (AMD EPYC)."]}}